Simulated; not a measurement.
{"formula": "YNiRhGa2", "space_group": "P4/nmm", "property": "optical response and colour of a metal", "method": {"name": "r²SCAN", "program": "dft", "known_error": "In our tests on 21 metals, its reflectance near 633 nm missed the measured one by 4 percentage points in the median, but by 19 to 28 in copper, TiN and AuAl₂, and in an earlier test by 38 in VN."}, "notes": ["The spectrum is that of independent particles, without local fields or spin–orbit coupling. The free electrons' damping isn't calculated, but taken as 0.1 eV. The transitions between bands are smeared by 0.1 eV, and their lifetimes, which would smooth peaks and dips, are left out.", "A reflectance is a flat surface's at normal incidence, and the colour is that of its mirror reflection in daylight. They and ε are means over polarisations. The film is free-standing and has that mean ε, and the sunlight is AM1.5G. The sphere is far smaller than the wavelength, and a value for a range is a mean over photon energy.", "The lowest plasmon is taken as the first energy at which ε₁ rises through zero with an ε₂ under 2, or under 5 if that zero is sharp. The strongest peak of energy loss can lie far higher. Over 8 eV ε₁ often grazes zero, so the plasmon can be many eV wide, and another zero could have counted. Its energy hasn't been tested against measurement."], "values": {"unscreened_plasma_energy_of_free_electrons_eV": 4.41, "least_unscreened_plasma_energy_over_polarisations_eV": 3.51, "polarisation_of_plasmon_and_onset": "across c", "lowest_plasmon_eV": 14.0, "interband_onset_eV": null, "reflectance_percent": {"450 nm": 52, "550 nm": 56, "633 nm": 61, "650 nm": 61}, "permittivity_at_633_nm": {"ε1": -6.9, "ε2": 18}, "interband_ε2": {"0.5 eV": 70, "0.75 eV": 44, "1 eV": 35, "1.25 eV": 25, "1.5 eV": 20, "2 eV": 17, "3 eV": 9.5, "5 eV": 6.6}, "plasmonic_quality_−ε1/ε2_at_633_nm": 0.38, "colour_CIELAB": {"L*": 80, "a*": 1, "b*": 4, "C*": 4}, "sunlight_absorbed_by_an_opaque_piece_percent": 38, "daylight_through_a_10_nm_film_percent": 27, "width_of_hyperbolic_range_eV": 0.0, "absorption_of_a_small_sphere_in_water_um2_per_um3": {"400 to 700 nm": 20, "700 to 1350 nm": 5.5}, "mean_interband_ε2_from_800_to_2500_nm": 35}, "structure": {"origin_choice": 2, "cell": {"a": 4.205, "c": 9.47}, "sites": [["Y", "2c", 0.25, 0.25, 0.245], ["Ni", "2c", 0.25, 0.25, 0.6193], ["Rh", "2a", 0.75, 0.25, 0], ["Ga", "2b", 0.75, 0.25, 0.5], ["Ga", "2c", 0.25, 0.25, 0.8639]], "relaxed_in": "r²SCAN", "starting_structure": "a guess, made by putting other elements into another crystal's structure, and relaxing or resizing it with learned potentials"}, "ground_state": {"method": "r²SCAN", "program": "dft", "energy_above_hull_meV_per_atom": 2, "magnetic_order": "none"}, "notes_on_the_results": {"notes": ["The free electrons' plasma energy is 4.41 eV (4.8 across c and 3.5 along c). The plasmon is given for light polarised across c, where the crystal conducts best. That polarisation's ε₁ first rises through zero at 1.65 eV, but with an ε₂ of 22 that is too damped to count as a plasmon. The lowest zero that is sharp, or has little loss, is the plasmon at 14.00 eV.", "Up to 8 eV, the mean ε₂ of the transitions between bands has a local peak of 8.6 at 4.4 eV. For light polarised across c, the ε₂ of the transitions between bands is already over 1 at 0.3 eV, the lowest energy that is looked at, so no onset is given. A clear window, in which it stays under 1 just above the plasmon, is looked for only where the plasmon lies under 5 eV.", "At 633 nm, depending on the polarisation, it reflects 62% across c and 58% along c, a contrast of 4 points.", "Between 0.5 and 5 eV, a small sphere of it in water absorbs with its most prominent peak at 3.44 eV, where its cross-section for each volume is 48 μm² per μm³ and ε is −1.8 + 6.7i for the polarisation that absorbs most. By 5 eV that cross-section has risen further, to 65. The sphere's plasmon needs ε₁ near −3.5 and a small ε₂.", "From 4.89 eV to 5.72 eV, ε₁ is negative for one polarisation and positive for another, and that is the widest of several such stretches. But to count as hyperbolic it has to be larger in size than ε₂ in both, and no such range is 0.05 eV wide. Within that stretch it comes nearest at 5.30 eV, where ε is 0.72 + 6.2i across c and −0.80 + 6.7i along c."]}, "run_times": {"this_property": ["r²SCAN single point with independent-particle optics (10 atoms, 384 k-points, 192-point k-mesh for the optics, 157 bands, k·p interpolation between the k-points): 1.7 min on 4 vCPUs (AMD EPYC)."]}}